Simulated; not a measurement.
{"formula": "U(HPO3)2", "space_group": "P-3m1", "property": "one free layer's structure and bands, and the energy to peel it off the crystal", "method": {"name": "r²SCAN+rVV10, with HSE06 for the gap that is marked so", "program": "dft", "known_error": "Layers with moments or a Hubbard U are all but untested against measurement, and in our tests of r²SCAN+rVV10 on others its exfoliation energies lay within the wide scatter of measurements for three crystals and 35% under the one measurement for a fourth, the gaps of 11 monolayers were on average a fifth narrower than tunnelling spectra give on a substrate (which itself narrows them), and the ionisation energies of three dichalcogenides were within 0.15 eV of the usual values on a substrate, so that with the narrow gaps their affinities came out 0.4 to 0.6 eV too large, while wide-gap BN's ionisation energy was 1.5 eV too small. Those tests were all without HSE06."}, "notes": ["The gap is called direct or indirect in the zone of the layer's magnetic cell.", "The f electrons may fill other orbitals in each run in HSE06 or with spin–orbit coupling, which isn't checked, so those gaps are less sure.", "The layer's other figures leave out spin–orbit coupling.", "The free layer keeps the order of spins that it has within the crystal, and no other was tried.", "The crystal's spins or orbitals distort it. The bulk structure given here averages that out, but the layer keeps it, and its strain and contacts are counted from the distorted crystal.", "The shortest contact between the crystal's layers is H–O.", "The layer was relaxed with about 14 Å of vacuum between its images, keeping its symmetry, and wasn't tested for distortions or unstable vibrations. Its cell is converged to about 0.3% by its stress, with any steps made between relaxations in fixed cells.", "The space group and the ground state are the bulk crystal's, as are the sizes of the errors in the later notes, though their warnings about the method hold for the layer too.", "The remaining notes are on the crystal's structure and ground state.", "A partly filled 5f shell has several states in r²SCAN, and a calculation can end in one that is up to 0.1 eV per atom above the lowest, with another gap and another ranking of the magnetic orders.", "The ground state's moments on uranium are the spins alone, without the orbital moments that spin–orbit coupling brings. The real moments on uranium, and their order, may be quite different, or they may vanish.", "r²SCAN puts the filled 5f levels of uranium too high and the empty ones too low, so the real gap may be much wider than r²SCAN's, as it was by 1.5 to 2 eV in our tests of three dioxides.", "With spin–orbit coupling a gap in r²SCAN+rVV10 is usually too narrow, so it needn't be nearer the real one than the gap without.", "r²SCAN+rVV10 can choose the wrong magnetic order, or give one to a crystal that really has none."], "caution": "Some of these results are doubtful; see the notes after them.", "structure": {"free_layer": {"layer_group_in_its_standard_setting": "c2/m11", "cell": {"a": 5.684, "b": 10.011, "gamma": 90.0}, "columns": ["element", "x", "y", "height_Å", "moment_within_its_sphere_μB"], "atoms": [["U", 0.0, 0.0, 0.0, 1.68], ["U", 0.5, 0.5, 0.0, -1.68], ["H", 0.0, 0.3369, -3.094, 0.0], ["H", 0.5, 0.8369, -3.094, 0.0], ["H", 0.0, 0.6631, 3.094, 0.0], ["H", 0.5, 0.1631, 3.094, 0.0], ["P", 0.0, 0.3275, -1.699, 0.0], ["P", 0.5, 0.8275, -1.699, 0.0], ["P", 0.0, 0.6725, 1.699, 0.0], ["P", 0.5, 0.1725, 1.699, 0.0], ["O", 0.0, 0.1792, -1.362, -0.01], ["O", 0.5, 0.6792, -1.362, 0.01], ["O", 0.2221, 0.3977, -1.211, 0.01], ["O", 0.2779, 0.8977, -1.211, -0.01], ["O", 0.7221, 0.8977, -1.211, -0.01], ["O", 0.7779, 0.3977, -1.211, 0.01], ["O", 0.2221, 0.6023, 1.211, 0.01], ["O", 0.2779, 0.1023, 1.211, -0.01], ["O", 0.7221, 0.1023, 1.211, -0.01], ["O", 0.7779, 0.6023, 1.211, 0.01], ["O", 0.0, 0.8208, 1.362, -0.01], ["O", 0.5, 0.3208, 1.362, 0.01]], "relaxed_in": "r²SCAN+rVV10"}, "bulk_crystal": {"cell": {"a": 5.768, "c": 5.17}, "sites": [["U", "1a", 0, 0, 0], ["H", "2d", "1/3", "2/3", 0.4046], ["P", "2d", "1/3", "2/3", 0.675], ["O", "6i", 0.1873, 0.8127, 0.7615]], "relaxed_in": "r²SCAN+rVV10", "starting_structure": "a calculated one from the Open Quantum Materials Database"}}, "values": {"exfoliation_energy_meV_per_Å2": 16.8, "exfoliation_energy_meV_per_atom": 44, "layer_band_gap_eV": 1.21, "layer_gap_is_direct": null, "layer_least_direct_gap_eV": 1.27, "layer_least_direct_gap_at": "S", "layer_band_gap_hse06_eV": 3.45, "layer_ionisation_energy_eV": 4.34, "layer_electron_affinity_eV": 3.13, "layer_magnetic_order": "antiferromagnetic", "layer_thickness_between_outermost_nuclei_Å": 6.19, "layer_strain_when_freed_percent": -0.6, "layer_spacing_in_the_crystal_Å": 5.17, "shortest_contact_between_layers_Å": 2.99}, "ground_state": {"method": "r²SCAN+rVV10", "program": "dft", "energy_above_hull_meV_per_atom": 6, "magnetic_order": "antiferromagnetic"}, "notes_on_the_results": {"notes": ["The layer's gap comes out indirect, with its valence top at Γ and its conduction bottom at S, but by under 0.1 eV, too little for the method to settle.", "In HSE06, by the DFT code, at the same positions and without spin–orbit coupling, the layer's gap is 3.45 eV. The crystal's gap in HSE06 is 3.37 eV.", "In the DFT code's r²SCAN+rVV10, the layer's gap is 0.86 eV with spin–orbit coupling and 1.21 eV without. The run with the coupling was started with the spins along the layer's normal.", "The cell given is the layer's magnetic one, with 2 times the area of its chemical cell.", "The layer keeps about the crystal's gap, which suggests that its f electrons fill the same orbitals. If they don't, the exfoliation energy may be far off.", "The remaining notes are on the crystal's structure and ground state.", "In its magnetic order, a distortion strains the crystal by up to 1.3% and shifts atoms by up to 0.04 Å, which is averaged out in the structure that is given."]}, "run_times": {"this_property": ["r²SCAN+rVV10 single point, 5 runs (22 atoms, spin-polarised): from 30 s (72 k-points) to 4.8 min (12 k-points, cell with vacuum) on 16 vCPUs (AMD EPYC), summing to 12 min.", "r²SCAN+rVV10 relaxation in a fixed cell, 4 runs (22 atoms, 12 k-points, spin-polarised, cell with vacuum): from 6.1 min (5 steps) to 11 min (9 steps) on 16 vCPUs (AMD EPYC), summing to 34 min.", "r²SCAN+rVV10 single point with band energies, 5 runs (22 atoms, spin-polarised, cell with vacuum): from 2.6 min (6 k-points, bands at 12 k-points) to 4.9 min (12 k-points, bands at 20 k-points) on 16 vCPUs (AMD EPYC), summing to 19 min.", "HSE06 single point with band energies, 2 runs (22 atoms, 6 k-points, bands at 2 k-points, spin-polarised, cell with vacuum): 9.7 to 10 min each on 32 vCPUs (AMD EPYC).", "HSE06 single point with band energies, 2 runs (22 atoms, 24 k-points, bands at 2 k-points, spin-polarised): 5.5 to 5.6 min each on 16 vCPUs (AMD EPYC).", "PBEsol+U single point, with its SCF unconverged (22 atoms, 4 k-points, spin-polarised, cell with vacuum): 1.7 min on 4 vCPUs (AMD EPYC).", "PBEsol+U single point, 4 runs (22 atoms, spin-polarised): from 9 s (8 k-points) to 2.5 min (4 k-points, cell with vacuum) on 4 vCPUs (AMD EPYC), summing to 3.2 min.", "PBEsol+U search for the lowest filling of the orbitals, 2 runs (22 atoms, spin-polarised, light settings): 35 s (8 k-points) and 89 s (4 k-points, cell with vacuum) on 4 vCPUs (AMD EPYC).", "r²SCAN+rVV10+SOC single point with band energies, 2 runs (22 atoms, 6 k-points, cell with vacuum): 5.2 min (bands at 12 k-points) and 8.3 min (with a search for the band edges over many further k-points) on 16 vCPUs (AMD EPYC).", "Together these used 35 vCPU-hours."]}}